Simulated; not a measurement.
{"film": "amorphous In–Ga oxide (In:Ga = 2:1)", "defect": "an oxygen vacancy", "method": "Plane-wave PAW DFT in VASP 6.6.1, with the potentials In_d, Ga_d_GW, Zn, O and H, at 450 eV, in a periodic amorphous cell of about 72 metal atoms, made self-consistent at the one k-point (¼, ¼, ¼). Each run begins with a rough one in PBEsol, which in a charged cell gives a BRMIX warning, as it starts from neutral atoms. Every run is a single point at a structure that r²SCAN relaxed in our DFT code, in a cell that a learned potential had quenched. A defect's structure is a minimum from a search about one site. It needn't be the lowest there, nor its charge the stable one. The cell has one defect for about 100 O, and a uniform background cancels any charge. Its O are matched to the perfect film's by the least movement, which also names any vacant site, and a distance from the defect is from the nearest of that site and its H. r²SCAN and LAK are meta-GGAs, and HSE06 is a screened hybrid. A shift is a core electron's binding energy, as XPS sees it, less its element's mean in the perfect cell. An initial-state shift has no hole, and is that of the depth of r²SCAN's 1s level, for the metals too. A shift with the hole comes from the cost in total energy of taking an electron from one atom's O 1s, In 3d, Ga 2p or Zn 2p shell and out of the cell, while the valence electrons relax, without spin, and the atoms and the other core electrons are held. That cost less the 1s level's depth is set against its mean over eight O, or two atoms of that metal, drawn at random from the perfect cell, and the difference is added to the initial-state shift. A defect's cell is aligned with the perfect one on the levels of the half of the atoms that lie furthest from the defect. The atoms described are any hydroxyl's O, the nearest metal to any H on metal and, where electrons are trapped, the nearby metal or pair of metals whose spheres gain most s electrons in r²SCAN. Beside an H, those must also match the metals that hold the electrons in our DFT code. If that leaves no O or no metal, the most changed one is added, which is that within 4 Å whose 1s level the defect moves most, up or down. In, Ga and Zn count as bonded to O within 2.65, 2.35 and 2.5 Å, and to H within 2.45, 2.2 and 2.25, and H to O within 1.3.", "film's_making": "The film is modelled by 8 cubic, periodic and stoichiometric cells of 180 atoms, with no surface and no hydrogen of their own. A learned potential cooled each from a melt, at 10 K/ps from 1,900 to 700 K, at no pressure. r²SCAN relaxed the cells to zero pressure, though a cube keeps a shear stress of about 1 GPa, and aged them: it put a vacancy (neutral, and +2) or a proton at each O, or a hydride beside each metal atom, relaxed, undid that and relaxed again, and kept any form that was over 0.04 eV lower with no O–O or metal–metal bond. A wider search can still find lower ones. A sputtered or ALD film isn't made so, and its structure may differ.", "known_errors": "An initial-state shift can have the wrong sign beside a defect: in our first 450 or so defects, r²SCAN's hole added 0.4 to 1.0 eV at a hydroxyl, and took 0.3 to 1.0 eV from a metal with trapped electrons, 0.2 ± 0.1 from a hydride's metal and 0.1 ± 0.2 from an O beside a vacancy. Beside a charged defect that was alone, with no free carriers, the shifts would be roughly 0.2 eV higher for each positive charge and lower for each negative one, which can be 100% of them, and that isn't added. The few drawn atoms leave the zero of the shifts with a hole unsure by about 0.04 eV, or 8% of a shift of 0.5 eV. In five defects' cells, a cutoff of 600 eV or four k-points moved r²SCAN's shifts by at most 0.01 eV, or 2% of their mean size. Between gases, such shifts were within about 5% of those of PySCF with all electrons, though each metal had only two or three gases. No larger cell was tried, and no second code has repeated a film.", "lab_check": "Against hydroxyls' measured O 1s shifts in eight crystalline hydroxides and oxyhydroxides, r²SCAN's were 14% (0.16 eV) off on average, mostly too small, which passes our bar of 25%. LAK's and HSE06's were 12% off. In amorphous InGaZnO₄, ZnGa₂O₄ and ZnAl₂O₄, seven separations of O 1s from a metal's line, less the same in that metal's own oxide, were 92% (0.23 eV) off in r²SCAN, which misses that bar, though the sources themselves scatter by 0.1 to 0.3 eV. The shifts of metal–metal bonds in GaSe and InSe had the right sign and were 33% too small, but are too few for a test. No shift at a vacancy or a hydride was checked.", "series": "XPS shifts: oxygen vacancies in amorphous In–Ga oxide (In:Ga = 2:1)", "cell": {"name": "cell 4, site 80", "atoms_with_no_defect": "In48 Ga24 O108", "side_Å": 13.19, "film's_density_g/cm³": 6.44}, "charge": "+2", "metals_about_the_vacant_site_in_the_perfect_film": "In3", "atoms_within_4_Å_of_the_defect_or_described_below,_by_their_numbers_in_this_cell,_xyz_in_Å": "the vacant site: 0.00 0.00 0.00; In 36: 2.02 -1.02 -0.33; O 89: 1.67 0.27 1.59; O 132: 0.69 -2.30 0.77; In 7: 0.57 2.04 1.43; O 160: -1.29 2.50 0.58; O 96: 0.58 0.28 -2.84; Ga 65: -2.58 1.39 -0.12; O 112: -2.89 -0.17 0.85; O 107: -0.81 0.90 2.80; O 157: 2.89 0.75 -1.27; O 129: -2.33 1.23 -1.91; In 16: -0.30 -1.65 -2.88; Ga 53: 0.77 -0.38 3.24; O 86: 1.63 -2.15 -2.01; In 17: -2.04 -1.04 2.51; Ga 51: -0.60 -3.52 0.06; O 81: -1.29 -2.95 -1.58; O 82: 1.30 3.48 0.05; O 83: -2.04 -2.97 1.32; In 1: -0.87 1.67 -3.46; Ga 56: 2.30 0.94 -3.06", "about_this_form": ["The perfect film here is a lower form of the cell, to which the search for this defect led, though the drawn atoms are the first form's."], "atoms": [{"line": "O 1s of atom 107", "is": "the most changed O within 4 Å", "neighbours_(and_how_many_O_each_metal_has)": "Ga at 2.08 Å (5 O), In at 2.17 Å (4 O), In at 2.25 Å (5 O), In at 2.32 Å (6 O)", "from_the_defect_Å": 3.05, "in_the_perfect_film": "Ga at 1.99 Å (5 O), In at 2.09 Å (4 O), In at 2.15 Å (5 O), In at 2.65 Å (6 O)", "moved_from_there_Å": 0.32, "initial-state_shift_in_r²SCAN_eV": 0.28, "of_which_the_change_from_the_perfect_film_eV": 0.4, "shift_with_the_hole_eV": {"r²SCAN": 0.02, "LAK": 0.02, "HSE06": 0.04}}, {"line": "In 3d of atom 7", "is": "the most changed metal within 4 Å", "neighbours": "O at 2.09, 2.10, 2.12, 2.17 and 2.25 Å; nearest metal Ga at 3.03 Å", "from_the_defect_Å": 2.55, "in_the_perfect_film": "O at 2.09, 2.09, 2.11, 2.15 and 2.20 Å; nearest metal Ga at 3.16 Å", "moved_from_there_Å": 0.54, "initial-state_shift_in_r²SCAN_eV": 0.32, "of_which_the_change_from_the_perfect_film_eV": 0.45, "shift_with_the_hole_eV": {"r²SCAN": 0.23, "LAK": 0.23, "HSE06": 0.27}}], "other_atoms_within_4_Å": {"columns": "the atom (and its neighbours), its distance from the defect in Å, its initial-state shift in r²SCAN, and the change in that from the perfect film, in eV", "rows": ["In 36 (5 O) 2.29 0.26 0.31", "O 89 (In2Ga2) 2.32 0.56 0.22", "O 132 (In2Ga, was In3Ga) 2.52 -0.14 -0.16", "O 160 (In2Ga) 2.87 0.10 0.39", "O 96 (In2Ga) 2.91 0.15 0.19", "Ga 65 (4 O) 2.94 -0.10 0.17", "O 112 (In2Ga) 3.02 0.16 0.09", "O 157 (InGa2) 3.24 0.45 0.06", "O 129 (In2Ga) 3.25 -0.39 0.02", "In 16 (5 O) 3.33 0.02 0.03", "Ga 53 (5 O) 3.35 0.13 0.07", "O 86 (In2Ga) 3.36 -0.40 -0.01", "In 17 (6 O) 3.39 0.50 0.44", "Ga 51 (5 O) 3.57 -0.12 0.01", "O 81 (In2Ga) 3.58 -0.43 0.04", "O 82 (In3Ga) 3.72 -0.02 -0.11", "O 83 (In3Ga) 3.83 0.08 0.04", "In 1 (5 O) 3.94 -0.33 0.11", "Ga 56 (4 O) 3.94 0.14 0.04"]}, "initial-state_shifts_in_r²SCAN_of_the_cell's_107_O": {"mean_change_from_the_perfect_film_of_the_12_within_4_Å_eV": 0.1, "greatest_eV": {"here": 0.95, "at_the_same_sites_in_the_perfect_film": 0.76}, "number_over_+0.8_eV": {"here": 2, "at_the_same_sites_in_the_perfect_film": 0}}, "rough_addition_to_the_shifts_beside_the_defect_if_it_were_alone,_with_no_background_or_free_carriers,_as_a_point_charge_in_the_film's_calculated_static_permittivity_eV": 0.34, "mean_seconds_for_one_hole_on_16_vCPUs,_with_the_last_two_starting_from_r²SCAN's_orbitals": {"the start in PBEsol": 252, "r²SCAN": 436, "LAK": 619, "HSE06": 2450}, "run_times": ["r²SCAN ground state, with core levels and field gradients, in VASP, 2 runs (179 to 180 atoms): 457 to 803 s each on 16 vCPUs (AMD EPYC, Intel Xeon).", "single points with a core hole in r²SCAN, then LAK, then HSE06, in VASP, 2 runs (179 atoms): 3,684 to 3,833 s each on 16 vCPUs (AMD EPYC).", "LAK ground state, with core levels and field gradients, in VASP (179 atoms): 1,228 s on 16 vCPUs (AMD EPYC).", "HSE06 ground state, with core levels and field gradients, in VASP (179 atoms): 3,242 s on 16 vCPUs (AMD EPYC)."]}